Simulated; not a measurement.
{"title": "On α-AlF₃(01-12) at its sixfold site, HI hands one I to one Al atom, and leaves with one of the surface's halogen atoms", "sort": "barrier of a ligand exchange", "process": "A model of a step in thermal atomic layer etching. Materials and reagents are varied systematically, so this pair needn't be a known or workable etch.", "equation": "F* + HI → I* + HF", "notation": "A star marks what is bound to the surface. Each gas is the one written molecule, though some would condense or form dimers, as those of Al and Ga do strongly.", "surface": "α-AlF₃(01-12) at its sixfold site. The reacting atom is one of the top Al atoms, chosen for its bonds to F. It starts with 6 F as neighbours, of which 1 F is terminal. Only paths that hand the ligand to that atom were searched.", "series": [{"series": "On fluorides and fluorinated surfaces, HI hands one I to a metal atom, and leaves with one of the surface's halogen atoms", "what_changes": "the surface", "here": "α-AlF₃(01-12) at its sixfold site"}, {"series": "On surfaces of AlF₃, HI hands one I to a metal atom, and leaves with one of the surface's halogen atoms", "what_changes": "the face or the site", "here": "α-AlF₃(01-12) at its sixfold site"}, {"series": "On α-AlF₃(01-12) at its sixfold site, a reagent hands one I to one Al atom, and leaves with one of the surface's halogen atoms", "what_changes": "the reagent", "here": "HI"}, {"series": "On α-AlF₃(01-12) at its sixfold site, HL hands one L to one Al atom, and leaves with one of the surface's halogen atoms", "what_changes": "the ligand L", "here": "I"}], "method": {"slab": "The slab was cut from the crystal, at r²SCAN+rVV10's lattice, as a stoichiometric and nonpolar one whose ending the learned potential PET-MAD chose. Both its sides were relaxed in r²SCAN+rVV10 before its lowest atoms were held. For this record DFT relaxed all but the 56 held atoms of the slab's 192 (Al₄₈F₁₄₄), in a periodic cell of 13.87 by 13.87 Å at 88° (1.92 nm²) that is 25 Å high.", "dft": "Plane-wave PAW DFT, with a cutoff of 570 eV (around which the plane waves fade out), the Γ point alone, Gaussian smearing of 0.02 eV and a dipole correction. Each gas is one molecule in a box, at the same cutoff. Structures were converged on r²SCAN+rVV10's own forces, to 0.03 eV/Å unless a doubt says otherwise, by our optimiser, in which a learned potential only chooses the next point. Each energy is then a single point with a search for lower electronic states, magnetic ones included. The values in HSE06-D3(BJ), rev-vdW-DF2, RPBE and ωB97M-V are such single points on r²SCAN+rVV10's structures, and not those methods' own minima or saddles. RPBE has no dispersion term, so can put a state that dispersion binds, as it does a large adsorbed molecule, far too high.", "search": "Paths were searched with the potential PET-MAD (PET-MAD-S 1.6, learned from r²SCAN without spin), with D3(BJ) added. From 15 choices of reacting atoms it relaxed 224 poses with the bonds half made, tried to climb from 37 of them to saddles, and drove the bonds from 20 other starts, and found 21 paths, repeats included. The choices were of these sorts: H goes to a terminal F of the same Al atom; H goes to a bridging F of the same Al atom; H goes to a bridging F that isn't bonded to that Al atom; H goes to a terminal F that isn't bonded to that Al atom. 3 of the lowest paths were then tried in DFT. The record gives one that runs downhill from the gas if there is one, and otherwise the lowest, preferring those without side reactions. Each saddle has a negative curvature in DFT, and was followed down on both sides. A lower path, or another reaction altogether, may exist. Any barrier between the gas and the path's start wasn't searched for in DFT. Where a path's products lie above its saddle, it was ranked mostly by their energy in the potential. The potential also searched for deeper bound states, from about 30 starts in which the ligand had already passed. In r²SCAN+rVV10, none had a rise to the products over 0.1 eV above the path's largest.", "zero_point_terms": "They are harmonic, from the vibrations of 10 atoms at and around the reacting bonds, with all the others held.", "warnings": "The optimiser's points go through the program's interface for dynamics, which can warn of a trajectory's energy whenever the search jumps to an unrelated structure. A real change of electronic state at a given structure shows against its single point, and is then listed as a doubt."}, "known_errors": ["This sort missed our check against the temperatures at which chlorosilanes begin to exchange Cl for F on fluoride powders, which tests only an order. Over 14 cases, the path's highest point over the free reagent in r²SCAN+rVV10 put 16 of 22 like pairs (73%) in the measured order, where the mark was 75% and chance gives 50%. No other reagent or sort of surface was tested. Si(CH₃)₄, which doesn't react, lay above SiCl₄ on 5 of the 5 fluorides that have both values, where the mark was 5 of 6. No single step's measured barrier was found.", "A search with twice the effort and another seed led DFT to a highest saddle or a product over 0.1 eV lower in 8 of 28 repeated cases (by up to 1.19 eV), and to another sort of outcome in 3. On bare oxides alone, it found a lower one in 4 of 7. A finer k-mesh changed 14 cases' energies by 0.003 eV on average (0.4% of their mean size), and by at most 0.01.", "Molecules and crystals passed our check of the changes between like cases, against measured or tabulated enthalpies, which include the vibrations that these energies lack. r²SCAN+rVV10's mean errors, with their shares of the enthalpies' mean size, were 0.17 eV (5%) for 19 sublimations of halides, 0.10 eV (9%) for 13 gaseous dimers and adducts, 0.31 eV (33%) for 9 gas reactions that each exchange two to four F for Cl (half of it from InF₃ alone) and 0.33 eV (35%) for 4 reactions that form gaseous acetylacetonates. In the first two groups its values mostly lie above the enthalpies. On r²SCAN+rVV10's structures the four shares were 4, 8, 50 and 52% in HSE06-D3(BJ); 11, 10, 39 and 46% in rev-vdW-DF2; 43, 42, 41 and 53% in RPBE; 4, 5, 35 and 24% in ωB97M-V.", "Energies are electronic ones, extrapolated to no smearing, with no zero-point, thermal or entropy terms and no spin–orbit coupling. They hold for this slab and coverage, and the slab's size wasn't varied for this case."], "doubts": ["Some of these results are doubtful; see the notes after them."], "reacting_bonds": {"site_and_mechanism": "H goes to a bridging F of the same Al atom", "bonds_to_form": ["I194–Al18", "H193–F105"], "bonds_to_break": ["H193–I194"], "bonds_free_to_break_or_stay": ["F105–Al18"]}, "outcome": "Two saddles were found on the path. The step's largest rise is from the path's end to the products apart.", "values": [{"quantity": "barrier", "definition": "The energy of saddle 1 less that of the path's start. It's the path's largest rise from a minimum to a later saddle.", "eV": {"r²SCAN+rVV10": 1.13, "HSE06-D3(BJ)": 1.15, "rev-vdW-DF2": 1.0, "RPBE": 0.86, "ωB97M-V": 1.07}, "agreement": "The slab's 4 methods with dispersion span 0.15 eV, or 13% of r²SCAN+rVV10's value.", "zero_point_term_to_add_eV": {"r²SCAN+rVV10": -0.05}}, {"quantity": "saddle's energy from the gas", "definition": "The energy of saddle 1 less that of the reactants apart. It's negative where the saddle lies below the gas's level.", "eV": {"r²SCAN+rVV10": 0.28, "HSE06-D3(BJ)": 0.34, "rev-vdW-DF2": 0.3, "RPBE": 0.74, "ωB97M-V": 0.27}, "agreement": "The slab's 4 methods with dispersion agree on the sign, and span 0.07 eV, or 25% of r²SCAN+rVV10's value. RPBE, without dispersion, has the same sign as r²SCAN+rVV10.", "zero_point_term_to_add_eV": {"r²SCAN+rVV10": 0.01}}, {"quantity": "reverse barrier", "definition": "The energy of saddle 1 less that of the path's end. It's the largest such rise on the way back from the path's end.", "eV": {"r²SCAN+rVV10": 1.39, "HSE06-D3(BJ)": 1.42, "rev-vdW-DF2": 1.18, "RPBE": 0.93, "ωB97M-V": 1.29}, "agreement": "The slab's 4 methods with dispersion span 0.24 eV, or 17% of r²SCAN+rVV10's value.", "zero_point_term_to_add_eV": {"r²SCAN+rVV10": -0.12}}, {"quantity": "largest rise", "definition": "Each method's own largest rise from one state to a later one, between the reactants and the products, among the states that it calculated. In r²SCAN+rVV10 it's from the path's end to the products apart.", "eV": {"r²SCAN+rVV10": 1.62, "HSE06-D3(BJ)": 1.39, "rev-vdW-DF2": 1.39, "RPBE": 0.86, "ωB97M-V": 1.47}, "agreement": "The slab's 4 methods with dispersion span 0.23 eV, or 14% of r²SCAN+rVV10's value.", "zero_point_term_to_add_eV": {"r²SCAN+rVV10": -0.07}}, {"quantity": "adsorption energy", "definition": "The energy of the path's start less that of the reactants apart. It's negative where the gas binds, before it reacts. Only places near the reacting sites were searched.", "eV": {"r²SCAN+rVV10": -0.84, "HSE06-D3(BJ)": -0.82, "rev-vdW-DF2": -0.7, "RPBE": -0.12, "ωB97M-V": -0.8}, "agreement": "The slab's 4 methods with dispersion agree on the sign, and span 0.14 eV, or 17% of r²SCAN+rVV10's value. RPBE, without dispersion, has the same sign as r²SCAN+rVV10.", "zero_point_term_to_add_eV": {"r²SCAN+rVV10": 0.06}}, {"quantity": "reaction energy", "definition": "The energy of the products apart less that of the reactants apart. It's negative where the step releases energy. The surface after was relaxed from this path's end, and may not be in its lowest form.", "eV": {"r²SCAN+rVV10": 0.51, "HSE06-D3(BJ)": 0.31, "rev-vdW-DF2": 0.51, "RPBE": 0.65, "ωB97M-V": 0.45}, "agreement": "The slab's 4 methods with dispersion agree on the sign, and span 0.20 eV, or 39% of r²SCAN+rVV10's value. RPBE, without dispersion, has the same sign as r²SCAN+rVV10.", "zero_point_term_to_add_eV": {"r²SCAN+rVV10": 0.05}}, {"quantity": "reaction energy before anything leaves", "definition": "The energy of the path's end less that of the reactants apart.", "eV": {"r²SCAN+rVV10": -1.11, "HSE06-D3(BJ)": -1.08, "rev-vdW-DF2": -0.88, "RPBE": -0.19, "ωB97M-V": -1.02}, "agreement": "The slab's 4 methods with dispersion agree on the sign, and span 0.23 eV, or 21% of r²SCAN+rVV10's value. RPBE, without dispersion, has the same sign as r²SCAN+rVV10.", "zero_point_term_to_add_eV": {"r²SCAN+rVV10": 0.12}}, {"quantity": "desorption energy of what leaves", "definition": "The energy of the products apart less that of the path's end. It includes the surface's relaxation afterwards, and no barrier to it was searched for.", "eV": {"r²SCAN+rVV10": 1.62, "HSE06-D3(BJ)": 1.39, "rev-vdW-DF2": 1.39, "RPBE": 0.84, "ωB97M-V": 1.47}, "agreement": "The slab's 4 methods with dispersion agree on the sign, and span 0.23 eV, or 14% of r²SCAN+rVV10's value. RPBE, without dispersion, has the same sign as r²SCAN+rVV10.", "zero_point_term_to_add_eV": {"r²SCAN+rVV10": -0.07}}], "rate_constants": {"about": "log₁₀ of rates in s⁻¹ over one saddle at one site, by harmonic transition-state theory. Each takes its method's energies, and r²SCAN+rVV10's quantum vibrations of the atoms that the zero-point terms cover, with those under 50 cm⁻¹ raised to that. The spread is that of the methods with dispersion. It isn't the whole error, since tunnelling, other paths, anharmonic motion and the other atoms' entropy are left out. None is given where a barrier is too low for the theory, or from a molecule that the method binds by under 3kT. They haven't been checked against measurements, and aren't rates of growth or etching.", "tables": [{"of": "From the gas over saddle 1. It's for a free site and an ideal gas at 1 Torr, and holds while adsorbed molecules mostly desorb again. None is given where they would mostly fill the site. The products lie above this saddle, so the whole step can be far slower.", "rates": [{"celsius": 150, "log10_per_second": {"r²SCAN+rVV10": -0.9, "HSE06-D3(BJ)": -1.5, "rev-vdW-DF2": -1.0, "RPBE": -6.3, "ωB97M-V": -0.7}, "spread_in_decades": 0.8}, {"celsius": 250, "log10_per_second": {"r²SCAN+rVV10": -0.1, "HSE06-D3(BJ)": -0.6, "rev-vdW-DF2": -0.2, "RPBE": -4.5, "ωB97M-V": 0.1}, "spread_in_decades": 0.7}, {"celsius": 350, "log10_per_second": {"r²SCAN+rVV10": 0.4, "HSE06-D3(BJ)": 0.0, "rev-vdW-DF2": 0.3, "RPBE": -3.3, "ωB97M-V": 0.6}, "spread_in_decades": 0.6}]}, {"of": "From the path's start over saddle 1. The molecule can desorb instead, so this doesn't rank gases by how readily they react. The products lie above this saddle, so the whole step can be far slower.", "rates": [{"celsius": 150, "log10_per_second": {"r²SCAN+rVV10": 0.2, "HSE06-D3(BJ)": -0.1, "rev-vdW-DF2": 1.7, "RPBE": null, "ωB97M-V": 0.9}, "spread_in_decades": 1.8}, {"celsius": 250, "log10_per_second": {"r²SCAN+rVV10": 2.7, "HSE06-D3(BJ)": 2.4, "rev-vdW-DF2": 3.9, "RPBE": null, "ωB97M-V": 3.3}, "spread_in_decades": 1.5}, {"celsius": 350, "log10_per_second": {"r²SCAN+rVV10": 4.4, "HSE06-D3(BJ)": 4.2, "rev-vdW-DF2": 5.4, "RPBE": null, "ωB97M-V": 4.9}, "spread_in_decades": 1.2}]}, {"of": "Backwards from the path's end over saddle 1. The molecule can desorb instead, so this doesn't rank gases by how readily they react.", "rates": [{"celsius": 150, "log10_per_second": {"r²SCAN+rVV10": -1.7, "HSE06-D3(BJ)": -2.0, "rev-vdW-DF2": 0.9, "RPBE": 3.9, "ωB97M-V": -0.4}, "spread_in_decades": 2.9}, {"celsius": 250, "log10_per_second": {"r²SCAN+rVV10": 1.4, "HSE06-D3(BJ)": 1.1, "rev-vdW-DF2": 3.5, "RPBE": 5.9, "ωB97M-V": 2.4}, "spread_in_decades": 2.4}, {"celsius": 350, "log10_per_second": {"r²SCAN+rVV10": 3.5, "HSE06-D3(BJ)": 3.3, "rev-vdW-DF2": 5.2, "RPBE": 7.2, "ωB97M-V": 4.3}, "spread_in_decades": 1.9}]}]}, "states": {"about": "All of these are r²SCAN+rVV10's, unless a key names another method. An atom's number is its place in the cell, and a bonded neighbour is any atom within about 1.3 times the sum of the covalent radii, which at a saddle can be a mere contact. Energies count from the surface before the step, with any arriving gas far away. An imaginary wavenumber is from DFT's curvature along a direction that the optimiser's model gave, so its size is a lower limit. Stiff vibrations are the harmonic ones above 1300 cm⁻¹, of the atoms around the reacting bonds alone. A slab's gap and edges are those of the whole thin slab at its k-points, surface states and underside included, so they aren't the material's own. Where a molecule has no bound empty level, its LUMO is a state of its box. The dipole is the whole cell's, and is positive where its positive end is on top.", "in_order": [{"state": "the surface before the step", "is": "a minimum", "lengths_Å": {"F105–Al18": 1.85}, "bonded_neighbours_Å": {"Al18": "F178 1.66, F65 1.83, F117 1.84, F105 1.85, F104 1.86, F61 1.90", "F105": "Al17 1.76, Al18 1.85"}, "bader_charges_e": {"Al18": 2.66, "F105": -0.89}, "gap_eV": {"r²SCAN+rVV10": 6.76, "HSE06-D3(BJ)": 8.19}, "band_edges_from_the_vacuum_eV": {"r²SCAN+rVV10": {"highest_filled": -10.18, "lowest_empty": -3.42}, "HSE06-D3(BJ)": {"highest_filled": -11.36, "lowest_empty": -3.17}}, "dipole_e_Å": 0.0}, {"state": "the arriving gas", "is": "a molecule of HI", "lengths_Å": {"H193–I194": 1.61}, "stiff_vibrations_per_cm": [2320], "bonded_neighbours_Å": {"H193": "I194 1.61", "I194": "H193 1.61"}, "bader_charges_e": {"H193": -0.06, "I194": 0.06}, "homo_lumo_gap_eV": {"r²SCAN+rVV10": 5.61, "HSE06-D3(BJ)": 6.19}}, {"state": "the path's start", "is": "a minimum", "energy_eV": -0.84, "lengths_Å": {"I194–Al18": 4.2, "H193–F105": 2.65, "H193–I194": 1.62, "F105–Al18": 1.67}, "stiff_vibrations_per_cm": [2272], "bonded_neighbours_Å": {"Al18": "F105 1.67, F178 1.83, F117 1.84, F65 1.85, F104 1.85, F61 1.89", "F105": "Al18 1.67", "H193": "I194 1.62", "I194": "H193 1.62, Al16 2.88"}, "bader_charges_e": {"Al18": 2.66, "F105": -0.88, "H193": -0.02, "I194": 0.12, "sum over the atoms from the gas": 0.1}, "gap_eV": {"r²SCAN+rVV10": 5.13, "HSE06-D3(BJ)": 5.89}, "dipole_e_Å": 0.5, "other_bonds_since_the_reactants": "Al16–F178, Al16–I194 and Al17–F104 formed, and Al16–F104 and Al17–F105 parted"}, {"state": "saddle 1", "is": "a saddle", "energy_eV": 0.28, "lengths_Å": {"I194–Al18": 3.24, "H193–F105": 2.59, "H193–I194": 1.62, "F105–Al18": 2.14}, "angles_deg": {"H193–I194–Al18": 94, "F105–Al18–I194": 68, "I194–H193–F105": 95, "Al18–F105–H193": 103}, "imaginary_wavenumber_per_cm": 83, "stiff_vibrations_per_cm": [2304], "bonded_neighbours_Å": {"Al18": "F117 1.78, F104 1.80, F178 1.82, F61 1.88, F65 1.95, F105 2.14, I194 3.24", "F105": "Al17 1.81, Al18 2.14", "H193": "I194 1.62", "I194": "H193 1.62, Al18 3.24"}, "bader_charges_e": {"Al18": 2.65, "F105": -0.89, "H193": -0.01, "I194": 0.09}, "gap_eV": {"r²SCAN+rVV10": 5.43, "HSE06-D3(BJ)": 6.12}, "dipole_e_Å": 0.68, "other_bonds_since_the_reactants": "Al16–F178 and Al17–F104 formed, and Al16–F104 parted"}, {"state": "intermediate 1", "is": "a minimum", "energy_eV": -0.91, "lengths_Å": {"I194–Al18": 2.65, "H193–F105": 1.02, "H193–I194": 2.09, "F105–Al18": 3.58}, "stiff_vibrations_per_cm": [2287], "bonded_neighbours_Å": {"Al18": "F104 1.80, F65 1.82, F117 1.83, F178 1.84, F61 1.86, I194 2.65", "F105": "H193 1.02, Al17 1.85", "H193": "F105 1.02, I194 2.09", "I194": "H193 2.09, Al18 2.65"}, "bader_charges_e": {"Al18": 2.61, "F105": -0.78, "H193": 0.63, "I194": -0.61}, "gap_eV": {"r²SCAN+rVV10": 4.91, "HSE06-D3(BJ)": 5.61}, "dipole_e_Å": 0.32, "other_bonds_since_the_reactants": "Al16–F178 and Al17–F104 formed, and Al16–F104 parted"}, {"state": "saddle 2", "is": "a saddle", "energy_eV": -0.56, "lengths_Å": {"I194–Al18": 2.58, "H193–F105": 0.94, "H193–I194": 2.93, "F105–Al18": 3.72}, "angles_deg": {"H193–I194–Al18": 80, "F105–Al18–I194": 60, "I194–H193–F105": 106, "Al18–F105–H193": 72}, "imaginary_wavenumber_per_cm": 570, "stiff_vibrations_per_cm": [3685], "bonded_neighbours_Å": {"Al18": "F104 1.81, F65 1.83, F178 1.84, F117 1.85, F61 1.89, I194 2.58", "F105": "H193 0.94, Al17 1.92", "H193": "F105 0.94", "I194": "Al18 2.58"}, "bader_charges_e": {"Al18": 2.6, "F105": -0.8, "H193": 0.78, "I194": -0.72}, "gap_eV": {"r²SCAN+rVV10": 4.28, "HSE06-D3(BJ)": 4.98}, "dipole_e_Å": 0.3, "other_bonds_since_the_reactants": "Al16–F178 and Al17–F104 formed, and Al16–F104 parted"}, {"state": "the path's end", "is": "a minimum", "energy_eV": -1.11, "lengths_Å": {"I194–Al18": 2.58, "H193–F105": 1.06, "H193–I194": 4.4, "F105–Al18": 3.62}, "stiff_vibrations_per_cm": [1909], "bonded_neighbours_Å": {"Al18": "F104 1.80, F65 1.83, F178 1.84, F117 1.87, F61 1.89, I194 2.58", "F105": "H193 1.06, Al17 1.85", "H193": "F105 1.06, F179 1.26", "I194": "Al18 2.58"}, "bader_charges_e": {"Al18": 2.6, "F105": -0.81, "H193": 0.75, "I194": -0.71}, "gap_eV": {"r²SCAN+rVV10": 4.14, "HSE06-D3(BJ)": 4.84}, "dipole_e_Å": 0.32, "other_bonds_since_the_reactants": "Al16–F178, Al17–F104 and F179–H193 formed, and Al16–F104 parted"}, {"state": "the surface after the step", "is": "a minimum", "lengths_Å": {"I194–Al18": 2.55}, "bonded_neighbours_Å": {"Al18": "F65 1.83, F117 1.84, F104 1.84, F178 1.85, F61 1.90, I194 2.55", "I194": "Al18 2.55"}, "bader_charges_e": {"Al18": 2.6, "I194": -0.73}, "gap_eV": {"r²SCAN+rVV10": 4.07, "HSE06-D3(BJ)": 4.76}, "band_edges_from_the_vacuum_eV": {"r²SCAN+rVV10": {"highest_filled": -7.48, "lowest_empty": -3.41}, "HSE06-D3(BJ)": {"highest_filled": -7.92, "lowest_empty": -3.16}}, "dipole_e_Å": 0.02, "other_bonds_since_the_reactants": "Al16–F178 and Al17–F104 formed, and Al16–F104 parted"}, {"state": "the leaving gas", "is": "a molecule of HF", "lengths_Å": {"H193–F105": 0.92}, "stiff_vibrations_per_cm": [4093], "bonded_neighbours_Å": {"F105": "H193 0.92", "H193": "F105 0.92"}, "bader_charges_e": {"F105": -0.72, "H193": 0.72}, "homo_lumo_gap_eV": {"r²SCAN+rVV10": 9.74, "HSE06-D3(BJ)": 10.74}}]}, "structures": {"about": "Positions in Å of the reacting groups and the atoms that hold them, with the vacuum along +z. The minima and saddles are r²SCAN+rVV10's. The slab is periodic in its plane, so two bonded atoms may be printed a cell apart.", "the path's start": "Al16 10.97 3.85 14.68; Al17 7.31 0.41 14.52; Al18 10.81 0.39 14.89; F61 11.08 -0.03 13.06; F65 12.62 0.09 15.12; F104 9.05 0.63 14.38; F105 10.46 0.74 16.48; F117 10.51 -1.41 15.12; F178 11.22 2.10 14.40; F179 6.93 -2.64 16.50; H193 10.09 3.01 17.79; I194 11.57 3.60 17.48", "saddle 1": "Al16 10.88 3.90 14.58; Al17 7.53 0.43 14.62; Al18 10.60 0.38 14.76; F61 11.18 -0.02 13.02; F65 12.51 0.15 15.09; F104 9.16 0.89 13.80; F105 8.80 0.28 15.92; F117 10.49 -1.37 15.08; F178 11.09 2.13 14.77; F179 6.93 -2.56 16.42; H193 9.61 0.78 18.32; I194 11.17 0.84 17.92", "saddle 2": "Al16 10.91 3.88 14.54; Al17 7.33 0.38 14.67; Al18 10.84 0.38 14.91; F61 11.07 0.00 13.07; F65 12.63 0.05 15.05; F104 9.10 0.63 14.47; F105 7.52 0.09 16.56; F117 10.52 -1.42 15.13; F178 11.20 2.13 14.42; F179 7.11 -2.60 16.52; H193 8.11 -0.52 16.97; I194 10.60 0.96 17.41", "the path's end": "Al16 10.93 3.84 14.56; Al17 7.36 0.36 14.70; Al18 10.86 0.43 14.85; F61 11.09 -0.06 13.04; F65 12.64 0.05 15.02; F104 9.12 0.61 14.43; F105 7.67 -0.22 16.43; F117 10.54 -1.38 15.18; F178 11.21 2.11 14.18; F179 7.08 -2.46 16.45; H193 7.39 -1.24 16.55; I194 10.77 1.49 17.21"}, "notes_on_the_results": {"doubts": ["At the path's start F104 has already moved 2.6 Å, and bonded to a new metal atom. That move's saddle wasn't sought, and may be the higher one.", "In the path's start, from which the barrier counts, the gas is bonded to Al16 and not to the reacting site. It binds there by 0.84 eV in r²SCAN+rVV10, so much of that value may be its release, and not the reaction's own barrier."]}, "run_times": ["search for a molecule's low forms with the learned potential OrbMol-v2, 2 runs (2 atoms): 9 to 16 s each on 8 vCPUs (AMD EPYC).", "search for the step's paths with the learned potential PET-MAD and D3(BJ) (194 atoms): 7,834 s on 16 vCPUs (AMD EPYC).", "r²SCAN+rVV10 relaxation, with the learned potential PET-MAD choosing the steps, 8 runs (192 to 194 atoms): 77 to 287 s each on 16 vCPUs (AMD EPYC, Intel Xeon, Intel Xeon 6975P-C).", "r²SCAN+rVV10 single point, with a search for lower electronic states, 13 runs (192 to 194 atoms): 74 to 197 s each on 16 vCPUs (AMD EPYC, AMD EPYC 9755, Intel Xeon, Intel Xeon 6975P-C, Intel Xeon Platinum 8488C).", "r²SCAN+rVV10 relaxation of a molecule in the DFT code, with the learned potential PET-MAD choosing the steps, 3 runs (2 atoms): 9 to 21 s each on 8 vCPUs (AMD EPYC, AMD EPYC 9755).", "r²SCAN+rVV10 single point of a molecule in the DFT code, with a search for lower electronic states, 5 runs (2 atoms): 14 to 56 s each on 8 vCPUs (AMD EPYC, AMD EPYC 9755).", "r²SCAN+rVV10 search for saddles and their ends in the DFT code, with the learned potential PET-MAD choosing the steps (194 atoms): 5,210 s on 16 vCPUs (Intel Xeon).", "rev-vdW-DF2 single point of a molecule in the DFT code, with a search for lower electronic states, 4 runs (2 atoms): 14 to 21 s each on 8 vCPUs (AMD EPYC).", "RPBE single point of a molecule in the DFT code, with a search for lower electronic states, 4 runs (2 atoms): 8 to 11 s each on 8 vCPUs (AMD EPYC).", "HSE06-D3(BJ) single point of a molecule in the DFT code, with a search for lower electronic states, 4 runs (2 atoms): 13 to 23 s each on 8 vCPUs (AMD EPYC, Intel Xeon).", "ωB97M-V single point of a molecule in the DFT code, with a search for lower electronic states, 4 runs (2 atoms): 36 to 90 s each on 8 vCPUs (AMD EPYC).", "rev-vdW-DF2 single point, with a search for lower electronic states, 3 runs (192 atoms): 55 to 58 s each on 16 vCPUs (AMD EPYC).", "RPBE single point, with a search for lower electronic states, 3 runs (192 atoms): 38 to 45 s each on 16 vCPUs (AMD EPYC).", "HSE06-D3(BJ) single point, with a search for lower electronic states, 3 runs (192 atoms): 15 to 23 s each on one H200.", "ωB97M-V single point, with a search for lower electronic states, 3 runs (192 atoms): 34 to 49 s each on one H200.", "rev-vdW-DF2 single points on 6 structures in the DFT code, with a search for lower electronic states (194 atoms): 357 s on 16 vCPUs (AMD EPYC).", "RPBE single points on 6 structures in the DFT code, with a search for lower electronic states (194 atoms): 490 s on 16 vCPUs (AMD EPYC).", "HSE06-D3(BJ) single points on 6 structures in the DFT code, with a search for lower electronic states (194 atoms): 107 s on one H100.", "ωB97M-V single points on 6 structures in the DFT code, with a search for lower electronic states (194 atoms): 274 s on one H100.", "r²SCAN+rVV10 force constants by finite differences in the DFT code, 7 runs (192 to 194 atoms): 631 to 1,253 s each on 16 vCPUs (AMD EPYC, Intel Xeon 6975P-C).", "r²SCAN+rVV10 force constants by finite differences in the DFT code, 2 runs (2 atoms): 35 to 41 s each on 8 vCPUs (AMD EPYC).", "search for bound states with the learned potential PET-MAD and D3(BJ) (194 atoms): 363 s on 16 vCPUs (Intel Xeon).", "search for low forms with the learned potential PET-MAD and D3(BJ) (192 atoms): 2,405 s on 16 vCPUs (Intel Xeon).", "r²SCAN+rVV10 relaxation of a molecule in the DFT code, with the learned potential OrbMol-v2 choosing the steps, 2 runs (2 atoms): 12 s each on 16 vCPUs (AMD EPYC)."]}